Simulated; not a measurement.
{"what": "The least recoil energy that knocks H off a surface, as in sputtering and in the ion step of plasma atomic layer etching", "surface": "bare Si(100), with buckled dimers (p(2×2)), then modified (added HBr: 4 in the cell, or 3.4 per nm²)", "kick": "It's given to the H atom, along the outward normal.", "series": "Other records change the material, its ending, the modifier, its coverage, the kicked atoms or the angle.", "method": "Born–Oppenheimer molecular dynamics in plane-wave PAW DFT, with r²SCAN in VASP, a cutoff of 400 eV and no dipole correction. It has a shifted 2×2 mesh, Gaussian smearing of 0.08 eV, whose free energy it follows, and the PAW files Br, H and Si.", "search": "The kicked atoms are given one common velocity, and the rest start still, at 0 K. Velocity Verlet moves them on VASP's forces, with no thermostat and a time step that keeps each move under about 0.1 Å. As bonds stretch, the electrons are solved again from spin-polarised starts, and a lower state is taken. A trial near the threshold then goes back to about where that state became the lower. The energy that it still gains is added to the outward motion of the kicked atoms and their ligands. A trial ends once the leading atom has turned back, or has come clear, with whatever it carries, by 2.5 Å more than the covalent radii's sum and at least 4 Å, or by 0.8 Å less once it's over the whole slab and pulled by under 0.2 eV/Å. One that does neither in 1.6 ps or 700 steps, or that nears the slab's next image, counts as not leaving. One that is clear counts as leaving if it has energy to spare. That is its kinetic energy along the normal, less the binding that remains and the numerical drift of the total energy, of which a hot molecule, or one with atoms that weren't kicked, is charged only its rise's share. The binding comes from the slab and the fragment calculated apart, each neutral and as it stands. Kicks are tried until one that takes it off and one that doesn't lie within 6%. That assumes that a stronger kick never does less, which can fail where the atom runs into others or can take them with it. Where that seemed likely, a weaker kick was tried too.", "limits": "This is one site and one direction, and counts only the first flight. What leaves is taken to be neutral, and the electrons stay in their lowest state that was found. Their total spin is free to change, which a real flight may be too quick for, and would then cost more. There are no vibrations, which would spread the threshold, and no spin–orbit coupling, which would lower it for a heavy open-shell atom. It isn't the ion energy at which sputtering begins, since an ion passes on only part of its energy, and that has to be turned outwards.", "check_against_measurements": "Three thresholds in r²SCAN were checked against electron-beam damage. A threshold's largest part is the energy to free an atom, which was checked by 24 elements' cohesive energies, without zero-point or spin–orbit terms. In r²SCAN those are a mean of 0.36 eV (6%) off, and the differences between elements 0.51 eV (25%), of which 94% have the right sign. The three thresholds meet the marks that were set beforehand, but those differences miss theirs, of 20%, so a comparison between elemental solids is rough. Its bonds to other elements weren't checked.", "slab": "Br₄H₂₀Si₅₆, over 118 Å². The slab was cut from the bulk crystal, with 7 atomic layers and an H-capped back. The lowest 2 layers and their H are held. Of the surface before its modification: The p(2×2) buckling stands in for the real face's closely related c(4×2). The modified layer is the lowest, in r²SCAN+rVV10 in our DFT code, of those that learned potentials proposed after 8,352 trial structures. A plasma leaves a layer that is less ordered, and often thicker. Its lattice is r²SCAN+rVV10's, from our DFT code. Its free atoms were relaxed in r²SCAN in VASP, to a largest force of 0.04 eV/Å.", "threshold_in_r²SCAN": {"eV": 3.62, "between_eV": [3.525, 3.719], "found": "as the middle of those two kicks, to within 2.7%", "the_H_leaves_just_above_it_as": "H", "ratio_to_the_frozen_removal_energy": 1.03}, "the_kicked_atoms": {"about": "In r²SCAN, before the kick. Bonds are judged by distance, up to 1.25 times the covalent radii's sum, but none is counted between a compound's cations, and only one for an H on a non-metal. Bader's charges scatter by about 0.1 e between like atoms, and divide a bond between the host's own atoms unreliably.", "kicked_mass_Da": 1.0, "depth_of_the_H_under_the_highest_atom_Å": 0.62, "bonds_to_the_rest_Å": {"H–Si": [1.49]}, "Bader_charges_e": {"the_kicked_H": -0.59, "mean_of_the_atoms_that_hold_it": {"Si": 0.69}}, "the_slab's_gap_on_these_k_points_eV": 1.64}, "frozen_removal_energy": {"about": "The energy to take the kicked atoms far away with every atom frozen, theirs and the slab's, as single points on the r²SCAN structure. The slab and the free atoms are each neutral, and each the lowest that a few starting spins led to. The other methods start from r²SCAN's electronic states, and only rVV10 has long-range dispersion. Nothing relaxes, so it's more than a desorption energy.", "eV": {"r²SCAN": 3.52, "r²SCAN+rVV10": 3.53, "PBEsol": 3.52, "RPBE": 3.35, "HSE06": 3.5}, "the_methods": "agree that it costs energy", "spread_eV": 0.18, "spread_%_of_r²SCAN's": 5.1, "moments_in_r²SCAN_μB": {"free H": 1, "the slab that is left": 1.0}}, "trials_in_r²SCAN": [{"kick_eV": 3.525, "outcome": "the H turned back", "after_fs": 42, "steps_calculated": 35, "highest_rise_Å": 2.18, "gained_by_changes_of_spin_state_eV": 0.01, "drift_of_the_total_energy_%_of_the_kick": -0.1}, {"kick_eV": 3.719, "outcome": "H leaves", "after_fs": 19, "steps_calculated": 27, "highest_rise_Å": 2.29, "kinetic_energy_along_the_normal_eV": 0.19, "binding_that_remains_eV": 0.09, "spare_eV": 0.09, "gained_by_changes_of_spin_state_eV": 0.01, "drift_of_the_total_energy_%_of_the_kick": 0.1}, {"kick_eV": 5.224, "outcome": "H leaves", "after_fs": 10, "steps_calculated": 25, "highest_rise_Å": 2.22, "kinetic_energy_along_the_normal_eV": 1.75, "binding_that_remains_eV": 0.1, "spare_eV": 1.65, "gained_by_changes_of_spin_state_eV": 0.02, "drift_of_the_total_energy_%_of_the_kick": 0.1}], "the_slowest_flight_that_left": {"about": "In r²SCAN, after the kick of 3.719 eV. The rise, the kinetic energy and the pull are along the normal, for the centre of mass of the kicked atoms with any ligands that hung on them, less any that have broken away. Their moment is that within the PAW spheres, which hold only part of it.", "columns": ["fs", "rise_Å", "kinetic_energy_eV", "the_cell's_potential_energy_eV", "pull_back_eV_per_Å", "moment_μB"], "rows": [[2.13, 0.53, 2.59, 1.13, 2.99, 0.0], [4.96, 1.05, 1.14, 2.54, 2.46, 0.0], [9.25, 1.56, 0.49, 3.15, 0.77, 0.33], [15.35, 2.05, 0.24, 3.39, 0.3, 0.36]], "hardest_pull_eV_per_Å": 2.99, "at_a_rise_of_Å": 0.53, "as_H_comes_clear": {"angle_from_the_normal_deg": 27, "kinetic_energy_of_its_sideways_motion_eV": 0.05, "kinetic_energy_of_the_slab_eV": 0.03, "largest_move_of_an_atom_of_the_slab_Å": 0.07}}, "least_energy_of_a_particle_that_could_give_the_kick": {"about": "By the kinematics of one elastic head-on collision, from the r²SCAN threshold. They hold only for one direct hit from behind the atom, as by an electron that has crossed a thin foil, and aren't thresholds for a plasma's ions.", "an_ion_eV": {"He": 5.63, "Ne": 20.0, "Ar": 37.7, "Kr": 77.1, "Xe": 120.0}, "an_electron_keV": 1.66}, "tests_of_the_method": {"The frozen removal energy in r²SCAN on a Γ-centred 3×3 mesh": {"eV": 3.52, "difference_eV": 0.0, "difference_%": 0.0}, "The frozen removal energy in r²SCAN with harder or semicore PAW files at 600 eV": {"eV": 3.51, "difference_eV": 0.0, "difference_%": -0.1}}, "structure": {"about": "In Å, with atoms counted from 0.", "cell": [[10.872, 0.0, 0.0], [0.0, 10.872, 0.0], [0.0, 0.0, 25.0]], "symbols": ["Si", "Si", "Si", "Si", "Si", "Si", "Si", "Si", "Si", "Si", "Si", "Si", "Si", "Si", "Si", "Si", "H", "H", "H", "H", "H", "H", "H", "H", "H", "H", "H", "H", "H", "H", "H", "H", "Si", "Si", "Si", "Si", "Si", "Si", "Si", "Si", "Si", "Si", "Si", "Si", "Si", "Si", "Si", "Si", "Si", "Si", "Si", "Si", "Si", "Si", "Si", "Si", "Si", "Si", "Si", "Si", "Si", "Si", "Si", "Si", "Si", "Si", "Si", "Si", "Si", "Si", "Si", "Si", "H", "H", "H", "Br", "H", "Br", "Br", "Br"], "positions": [[5.436, 5.436, 2.928], [8.154, 8.154, 2.928], [5.436, 0.0, 2.928], [8.154, 2.718, 2.928], [0.0, 5.436, 2.928], [2.718, 8.154, 2.928], [0.0, 0.0, 2.928], [2.718, 2.718, 2.928], [9.513, 6.795, 4.287], [1.359, 9.513, 4.287], [9.513, 1.359, 4.287], [1.359, 4.077, 4.287], [4.077, 6.795, 4.287], [6.795, 9.513, 4.287], [4.077, 1.359, 4.287], [6.795, 4.077, 4.287], [4.622, 4.638, 2.007], [6.25, 6.233, 2.007], [7.356, 7.339, 2.007], [8.951, 8.968, 2.007], [4.644, 10.056, 2.0], [6.227, 0.815, 2.0], [7.338, 1.927, 2.0], [8.969, 3.509, 2.0], [0.791, 6.251, 2.0], [10.08, 4.62, 2.0], [3.533, 8.945, 2.0], [1.903, 7.362, 2.0], [0.814, 0.798, 2.007], [10.057, 10.074, 2.007], [1.92, 1.904, 2.007], [3.515, 3.532, 2.007], [8.174, 5.416, 5.643], [0.026, 8.128, 5.645], [8.133, 0.02, 5.643], [10.845, 2.744, 5.645], [2.698, 5.456, 5.643], [5.409, 8.18, 5.645], [2.738, 10.852, 5.643], [5.462, 2.692, 5.645], [1.363, 6.791, 7.084], [4.073, 9.517, 7.084], [1.357, 1.361, 6.917], [4.079, 4.075, 6.917], [6.793, 6.797, 6.917], [9.515, 9.511, 6.917], [6.799, 1.355, 7.084], [9.509, 4.081, 7.084], [0.0, 5.436, 8.483], [2.718, 8.154, 8.483], [0.0, 0.001, 8.234], [2.718, 2.719, 8.234], [5.436, 5.436, 8.234], [8.153, 8.154, 8.234], [5.436, 10.872, 8.483], [8.154, 2.718, 8.483], [4.159, 6.731, 9.724], [6.86, 9.431, 9.724], [4.012, 1.442, 9.723], [6.712, 4.142, 9.723], [9.448, 6.878, 9.723], [1.277, 9.578, 9.723], [9.595, 1.295, 9.724], [1.424, 3.995, 9.724], [3.226, 4.928, 10.915], [5.939, 7.651, 10.965], [2.21, 0.509, 10.914], [4.932, 3.222, 10.964], [7.646, 5.945, 10.915], [10.368, 8.658, 10.964], [8.662, 10.364, 10.915], [0.504, 2.215, 10.965], [10.729, 8.296, 12.362], [5.579, 8.011, 12.363], [5.293, 2.86, 12.362], [2.825, 10.768, 12.984], [0.143, 2.575, 12.363], [8.049, 10.977, 12.985], [2.614, 5.541, 12.985], [8.261, 5.332, 12.984]], "held_atoms": [0, 1, 2, 3, 4, 5, 6, 7, 8, 9, 10, 11, 12, 13, 14, 15, 16, 17, 18, 19, 20, 21, 22, 23, 24, 25, 26, 27, 28, 29, 30, 31], "kicked_atoms": [72], "direction_of_the_kick": [0, 0, 1], "moves_of_over_0.2_Å_by_the_end_of_the_trial_at_3.719_eV": {"H 72": [-0.35, 0.35, 2.29]}}, "run_times": ["r²SCAN relaxation in VASP (80 atoms): 208 s on 32 vCPUs (AMD EPYC).", "single point in VASP (r²SCAN), 8 runs (79 to 80 atoms): 79 to 406 s each on 32 vCPUs (AMD EPYC, Intel Xeon).", "single points of a free atom or molecule in VASP, in several spin states (r²SCAN), 2 runs (1 atoms): 19 to 30 s each on 16 vCPUs (AMD EPYC, Intel Xeon).", "a leg of a r²SCAN trajectory in VASP, 3 runs (80 atoms): 1,633 to 3,134 s each on 32 vCPUs (AMD EPYC, Intel Xeon).", "single points in VASP (r²SCAN, r²SCAN+rVV10, PBEsol, RPBE), 2 runs (79 to 80 atoms): 116 to 195 s each on 32 vCPUs (AMD EPYC, Intel Xeon).", "single points of a free atom or molecule in VASP, in several spin states (r²SCAN, r²SCAN+rVV10, PBEsol, RPBE) (1 atoms): 44 s on 16 vCPUs (Intel Xeon).", "r²SCAN single point in VASP, with Bader's charges by critic2 (80 atoms): 88 s on 32 vCPUs (Intel Xeon).", "single points in VASP (r²SCAN, HSE06), 2 runs (79 to 80 atoms): 510 to 842 s each on 32 vCPUs (AMD EPYC, Intel Xeon).", "single points of a free atom or molecule in VASP, in several spin states (r²SCAN, HSE06) (1 atoms): 64 s on 16 vCPUs (AMD EPYC)."]}